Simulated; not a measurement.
{"formula": "Tl3PbNi2F9", "space_group": "P-3m1", "property": "band gap", "method": {"name": "HSE06, without phonons or spin–orbit coupling, but for the values that name the coupling", "program": "dft", "known_error": "In our tests on 44 magnetic insulators of 3d metals, HSE06 missed the measured gap, mostly an edge of absorption, by 0.7 eV on average, and was usually too wide."}, "notes": ["Excitations within a partly filled d shell can absorb light far below this gap.", "That is with the moments along c, and is only an estimate, since a magnet's band edges may be other states in the two methods.", "The remaining notes are on the crystal's structure and ground state.", "r²SCAN+U can choose the wrong magnetic order, or give one to a crystal that really has none."], "caution": "The crystal's structure or ground state is in some doubt; see the notes after the results.", "structure": {"cell": {"a": 5.964, "c": 7.774}, "sites": [["Tl", "1a", 0, 0, 0], ["Tl", "2d", "1/3", "2/3", 0.2915], ["Pb", "1b", 0, 0, 0.5], ["Ni", "2d", "1/3", "2/3", 0.851], ["F", "3e", 0.5, 0, 0], ["F", "6i", 0.1767, 0.8233, 0.7045]], "relaxed_in": "r²SCAN+U (U = 2.4 eV on Ni)", "starting_structure": "a calculated one from the Alexandria database"}, "values": {"band_gap_eV": 4.82, "gap_type": "indirect", "valence_top_at": "K", "conduction_bottom_at": "H", "least_direct_gap_eV": 4.85, "least_direct_gap_at": "H", "band_gap_with_spin_orbit_eV": 4.55, "sizes_of_the_largest_moments_within_atomic_spheres_μB": {"Ni": 1.75}}, "ground_state": {"method": "r²SCAN+U", "program": "dft", "energy_above_hull_meV_per_atom": 27, "band_gap_eV": 4.01, "band_gap_with_spin_orbit_eV": 3.75, "magnetic_order": "antiferromagnetic"}, "notes_on_the_results": {"notes": ["The gap with spin–orbit coupling is HSE06's, less the 0.27 eV that the coupling takes from the gap in r²SCAN+U on this structure.", "The remaining notes are on the crystal's structure and ground state.", "In rougher runs, whose k-points may differ, another magnetic order lies only 2.0 meV per Ni above the one that is given, and has a gap in r²SCAN+U that is about 0.3 eV narrower."]}, "run_times": {"this_property": ["HSE06 single point with band energies (15 atoms, 36 k-points, bands at 2 k-points, spin-polarised): 47 s on 16 vCPUs (AMD EPYC)."]}}